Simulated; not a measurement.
{"material": "amorphous SiO₂/largely crystalline HfO₂ with an oxide layer of 75% W and 25% Ge", "family": "dipole layers between amorphous silica and largely crystalline hafnia", "design": {"dopant": "W", "codopant": "Ge", "share": 25}, "added_cations_1e14_per_cm2": {"Ge": 1.81, "W": 5.44}, "method": "Learned potentials made this structure. NEP89 quenched the two films, and PET-MAD relaxed them, and then, with every mass set to 25 u, melted the middle of the stack at 5000 K, held it at 3200 K for 4.5 ps, cooled it to 1400 K in 9 ps and then to 100 K, and relaxed it. r²SCAN at 500 eV (PAW, Γ point, dipole correction) then relaxed it for up to 12 steps, towards 0.12 eV/Å. Atoms tagged 0 stayed where the potentials put them, and those tagged 2 moved as one body. The undoped stacks' and crystalline oxides' values were calculated beforehand in the DFT code, with the same PAW files. A threshold shift is the vacuum step of a blank, which is the same stack with a layer of HfO₂, less this stack's.", "check_against_measurements": "This method missed its check: for six elements, differences between mean shifts were 0.32 V off, where 0.25 was allowed and predicting no change gives 0.44. That supports a large change's direction, and not its size. The other quantities are unchecked. No measured shift was compared for Ge. No measured shift was compared for W.", "limits": "There is no silicon channel, gate metal or fixed charge, and the layer was put at the interface by hand. The potentials have no explicit long-range electrostatics. PET-MAD's energies favour large dipoles more than r²SCAN's do, so it probably exaggerates differences between layers. The slab's free faces can set its gap. The melt's height is fixed by an assumed volume for each oxide, which the added thickness mostly repeats.", "note": "This is one small glass. Its step scatters from glass to glass by 0.6 to 1.2 V, depending on the layer, so only the mean of many is a prediction. A state's shares are as the DFT code divides it among the atoms, and another division would give other shares.", "zero_of_the_shifts": "The blank only adds HfO₂ to HfO₂, which should shift nothing, yet its vacuum step lies 0.26 ± 0.05 V from that of the stack with no layer, for an unknown cause. So the zero of these shifts is unsure by about that much, and those from the blank were mostly more negative than the measured ones.", "threshold_shift_of_all_cells_V": {"mean": -0.291, "standard_error": 0.09, "cells": 120, "mean_from_the_stack_with_no_layer": -0.028}, "r2SCAN": {"vacuum_step_hafnia_less_silica_eV": -1.444, "slab_gap_eV": 2.883, "highest_filled_state_shares": {"Si": 0.0, "O": 0.95, "Hf": 0.04, "W": 0.0, "Ge": 0.0}, "lowest_empty_state_shares": {"Si": 0.0, "O": 0.36, "Hf": 0.06, "W": 0.57, "Ge": 0.0}, "threshold_shift_V": -0.082, "largest_force_left_eV_per_angstrom": 0.749, "dopants": {"Ge": {"effective_coordination_number": 4.32, "oxygen_bond_angstrom": 1.793, "share_of_its_oxygens_on_Si": 0.44, "share_of_its_oxygens_on_Hf": 0.22}, "W": {"effective_coordination_number": 4.45, "oxygen_bond_angstrom": 1.833, "share_of_its_oxygens_on_Si": 0.04, "share_of_its_oxygens_on_Hf": 0.59}}, "Si_O_Si_bridges": 45, "oxygens_on_one_Si": 6, "O_O_bonds": 0}, "structure_from_the_learned_potentials": {"cell_angstrom": [10.5, 10.5, 31.0], "elements": "Si Si O O Si O Si O Si Si O O O O O O Si O O Si O O Si O O O O O Si O O O O Si O O Si Si O O Si O Si Si O O Si Si O O O O O O Si O O O O O O O Si O O Si O Si Si O O Si O O O Hf Hf O Hf Hf O Hf Hf O O O O O O Hf O O O O O O O O O Hf Hf O O O Hf Hf O O O Hf O O O O Hf O Hf O O Hf Hf O Hf Hf Hf Hf O O O O O Hf O Hf O O O O O Hf O O O Hf O W O O O W O Ge O O O O O O O W O O O O O Ge O O O O W W W O", "tags": "101011110001111000100001101100000001100111100011101010011100011000010001112212221112122122111221222121121112122221211122121121211122221121211122111111111111111111111111111111", "positions_angstrom": [[0.61, 3.971, 12.224], [3.743, 7.962, 6.487], [9.09, 7.352, 13.584], [6.683, 7.696, 8.382], [8.93, 6.289, 12.313], [1.152, 7.706, 9.86], [5.802, 9.489, 12.437], [2.714, 5.629, 9.524], [7.82, 4.75, 7.54], [2.595, 2.684, 7.816], [5.491, 1.182, 6.653], [3.932, 2.83, 12.991], [4.675, 5.47, 12.819], [7.273, 9.818, 13.064], [5.855, 9.773, 10.806], [7.615, 5.301, 9.058], [2.109, 6.927, 8.796], [10.08, 1.79, 8.653], [5.959, 6.72, 10.74], [6.416, 6.373, 9.266], [4.412, 10.348, 8.615], [3.906, 3.559, 8.136], [4.159, 0.345, 7.079], [8.78, 1.091, 11.705], [5.526, 7.952, 12.88], [9.396, 4.462, 7.377], [6.387, 2.048, 12.739], [4.434, 1.395, 10.902], [6.806, 7.455, 6.77], [1.114, 6.364, 7.664], [6.284, 1.548, 9.15], [2.072, 2.208, 9.253], [2.573, 7.153, 5.635], [4.028, 4.717, 9.257], [5.128, 5.672, 8.604], [0.268, 3.44, 10.72], [10.049, 8.019, 9.951], [6.64, 1.864, 7.584], [7.368, 5.939, 6.515], [2.127, 4.583, 12.297], [0.019, 1.466, 14.151], [8.852, 1.608, 14.402], [10.104, 0.144, 11.694], [9.496, 8.738, 6.842], [3.752, 9.564, 6.187], [1.523, 3.654, 7.143], [4.83, 1.589, 12.47], [0.607, 2.105, 9.863], [4.316, 4.111, 10.718], [0.493, 5.216, 5.447], [7.362, 5.871, 12.639], [6.892, 3.44, 7.307], [0.476, 2.767, 13.292], [9.544, 8.254, 8.403], [1.056, 6.641, 6.072], [9.211, 6.88, 10.817], [9.812, 9.265, 10.938], [0.757, 0.855, 10.848], [3.296, 7.754, 8.051], [2.926, 1.389, 6.926], [8.011, 1.134, 7.187], [6.729, 0.601, 15.295], [3.726, 4.264, 12.233], [10.473, 7.84, 5.89], [5.292, 7.533, 6.154], [9.605, 1.288, 7.159], [10.063, 10.273, 6.777], [5.261, 0.482, 9.856], [0.107, 3.94, 6.439], [7.954, 8.522, 6.3], [10.096, 2.412, 6.05], [5.856, 6.458, 12.318], [4.885, 2.76, 19.38], [0.783, 1.36, 15.532], [1.866, 4.041, 23.736], [8.586, 0.54, 25.118], [6.875, 2.105, 19.996], [4.584, 7.546, 23.542], [3.339, 0.542, 25.127], [6.0, 2.291, 24.017], [5.448, 0.221, 19.793], [6.837, 6.035, 20.043], [1.921, 2.465, 20.204], [9.837, 4.044, 23.532], [0.555, 2.3, 21.887], [9.836, 0.543, 23.536], [4.635, 2.295, 25.494], [6.51, 1.306, 17.913], [4.585, 0.546, 23.54], [0.753, 5.792, 24.018], [5.512, 5.607, 18.324], [5.515, 7.753, 19.9], [7.979, 0.174, 20.367], [9.834, 7.543, 23.532], [1.865, 7.544, 23.737], [2.478, 7.657, 18.915], [9.883, 2.294, 25.492], [7.443, 9.293, 25.541], [7.442, 5.788, 25.546], [4.215, 1.146, 18.121], [6.0, 9.292, 24.02], [0.602, 4.229, 19.984], [3.126, 9.32, 21.744], [2.192, 2.292, 25.553], [9.774, 7.402, 21.396], [9.789, 0.72, 21.261], [5.488, 5.865, 21.784], [2.194, 9.293, 25.552], [0.926, 9.615, 17.775], [3.338, 7.542, 25.129], [7.115, 0.542, 23.726], [4.585, 4.049, 23.542], [1.865, 0.542, 23.739], [0.239, 1.264, 19.561], [0.752, 2.292, 24.021], [10.393, 3.787, 17.331], [3.891, 4.112, 17.817], [10.443, 9.316, 21.701], [9.884, 9.288, 25.492], [8.589, 7.538, 25.118], [9.707, 4.106, 21.473], [7.442, 2.29, 25.541], [4.178, 0.472, 21.467], [4.251, 7.748, 21.528], [0.751, 9.291, 24.02], [0.766, 1.031, 17.501], [7.115, 4.042, 23.727], [4.375, 8.104, 17.064], [5.797, 2.112, 21.834], [4.466, 2.576, 16.789], [7.112, 7.54, 23.734], [3.338, 4.042, 25.128], [9.884, 5.789, 25.489], [8.588, 4.039, 25.117], [3.111, 4.276, 20.014], [0.193, 6.87, 19.68], [4.635, 5.793, 25.504], [3.181, 10.357, 17.027], [2.192, 5.793, 25.548], [4.68, 3.857, 21.334], [8.472, 5.674, 21.332], [8.249, 3.016, 18.683], [4.637, 9.294, 25.498], [5.998, 5.79, 24.025], [0.452, 5.804, 21.996], [1.726, 5.871, 19.67], [8.542, 2.446, 21.284], [7.02, 9.13, 18.202], [8.969, 5.632, 15.936], [8.325, 7.149, 15.29], [2.981, 0.734, 19.814], [5.122, 6.575, 16.812], [5.762, 9.332, 21.888], [2.807, 6.457, 21.042], [7.667, 3.344, 16.174], [9.986, 5.099, 12.571], [6.556, 4.108, 20.41], [4.192, 5.277, 16.178], [4.716, 0.057, 13.061], [8.755, 4.27, 17.484], [2.289, 2.402, 18.11], [7.977, 7.957, 20.522], [0.123, 0.098, 13.239], [8.96, 8.405, 16.217], [9.165, 0.86, 17.062], [7.733, 1.017, 13.132], [3.262, 2.349, 21.753], [8.313, 5.679, 18.549], [1.82, 7.705, 16.057], [6.549, 6.967, 15.724], [7.6, 1.496, 16.488], [6.76, 9.263, 19.875], [2.469, 8.594, 17.354], [2.148, 5.344, 18.02]]}, "structure_after_r2SCAN": {"cell_angstrom": [10.5, 10.5, 31.0], "elements": "Si Si O O Si O Si O Si Si O O O O O O Si O O Si O O Si O O O O O Si O O O O Si O O Si Si O O Si O Si Si O O Si Si O O O O O O Si O O O O O O O Si O O Si O Si Si O O Si O O O Hf Hf O Hf Hf O Hf Hf O O O O O O Hf O O O O O O O O O Hf Hf O O O Hf Hf O O O Hf O O O O Hf O Hf O O Hf Hf O Hf Hf Hf Hf O O O O O Hf O Hf O O O O O Hf O O O Hf O W O O O W O Ge O O O O O O O W O O O O O Ge O O O O W W W O", "tags": "101011110001111000100001101100000001100111100011101010011100011000010001112212221112122122111221222121121112122221211122121121211122221121211122111111111111111111111111111111", "positions_angstrom": [[0.679, 4.139, 12.109], [3.743, 7.962, 6.487], [9.196, 7.73, 13.256], [6.683, 7.696, 8.382], [9.002, 6.441, 12.251], [1.181, 7.742, 9.846], [5.796, 9.528, 12.486], [2.713, 5.624, 9.518], [7.82, 4.75, 7.54], [2.595, 2.684, 7.816], [5.491, 1.182, 6.653], [3.942, 2.869, 12.969], [4.782, 5.459, 12.825], [7.226, 9.803, 13.296], [5.913, 9.832, 10.864], [7.615, 5.301, 9.058], [2.109, 6.927, 8.796], [10.08, 1.79, 8.653], [6.01, 6.717, 10.751], [6.416, 6.373, 9.266], [4.412, 10.348, 8.615], [3.906, 3.559, 8.136], [4.159, 0.345, 7.079], [8.693, 0.977, 11.859], [5.528, 7.979, 12.851], [9.396, 4.462, 7.377], [6.394, 2.034, 12.618], [4.389, 1.377, 10.89], [6.806, 7.455, 6.77], [1.114, 6.364, 7.664], [6.284, 1.548, 9.15], [2.072, 2.208, 9.253], [2.573, 7.153, 5.635], [4.028, 4.717, 9.257], [5.128, 5.672, 8.604], [0.305, 3.606, 10.606], [10.082, 8.072, 9.933], [6.64, 1.864, 7.584], [7.368, 5.939, 6.515], [2.207, 4.712, 12.221], [0.152, 1.659, 14.05], [9.014, 1.886, 14.351], [10.091, 0.184, 11.747], [9.496, 8.738, 6.842], [3.752, 9.564, 6.187], [1.523, 3.654, 7.143], [4.826, 1.62, 12.439], [0.594, 2.191, 9.85], [4.369, 4.123, 10.708], [0.493, 5.216, 5.447], [7.458, 6.025, 12.695], [6.892, 3.44, 7.307], [0.58, 2.893, 13.112], [9.544, 8.254, 8.403], [1.056, 6.641, 6.072], [9.212, 6.919, 10.712], [9.889, 9.328, 10.914], [0.665, 1.006, 10.902], [3.296, 7.754, 8.051], [2.926, 1.389, 6.926], [8.011, 1.134, 7.187], [6.91, 1.168, 15.142], [3.784, 4.309, 12.217], [10.473, 7.84, 5.89], [5.292, 7.533, 6.154], [9.605, 1.288, 7.159], [10.063, 10.273, 6.777], [5.263, 0.489, 9.863], [0.107, 3.94, 6.439], [7.954, 8.522, 6.3], [10.096, 2.412, 6.05], [5.923, 6.487, 12.33], [5.104, 3.607, 19.07], [0.979, 1.72, 15.393], [2.016, 4.908, 23.467], [8.735, 1.407, 24.849], [7.086, 2.984, 19.698], [4.734, 8.413, 23.274], [3.488, 1.41, 24.858], [6.149, 3.159, 23.748], [5.649, 1.072, 19.497], [7.026, 6.893, 19.79], [2.105, 3.324, 19.964], [9.986, 4.912, 23.263], [0.722, 3.162, 21.63], [9.985, 1.41, 23.267], [4.784, 3.163, 25.225], [6.736, 2.144, 17.605], [4.734, 1.413, 23.271], [0.902, 6.66, 23.749], [5.68, 6.48, 18.085], [5.708, 8.622, 19.635], [8.166, 1.034, 20.114], [9.983, 8.411, 23.264], [2.015, 8.412, 23.469], [2.855, 8.445, 18.886], [10.033, 3.162, 25.223], [7.593, 10.16, 25.273], [7.592, 6.655, 25.278], [4.445, 2.016, 17.841], [6.149, 10.16, 23.751], [0.789, 5.066, 19.76], [3.312, 10.174, 21.46], [2.342, 3.16, 25.284], [9.954, 8.28, 21.134], [9.965, 1.573, 21.009], [5.682, 6.736, 21.526], [2.343, 10.16, 25.283], [1.073, 10.247, 17.831], [3.487, 8.41, 24.86], [7.264, 1.409, 23.457], [4.734, 4.917, 23.273], [2.014, 1.41, 23.47], [0.48, 2.065, 19.339], [0.902, 3.159, 23.752], [10.55, 4.9, 17.086], [4.035, 4.966, 17.553], [10.635, 10.181, 21.461], [10.034, 10.156, 25.223], [8.738, 8.406, 24.85], [9.873, 4.964, 21.213], [7.591, 3.157, 25.272], [4.374, 1.323, 21.196], [4.388, 8.58, 21.237], [0.901, 10.159, 23.752], [1.157, 1.658, 17.364], [7.265, 4.91, 23.458], [4.562, 9.077, 16.944], [5.979, 2.968, 21.548], [4.636, 3.44, 16.508], [7.261, 8.408, 23.465], [3.487, 4.909, 24.86], [10.033, 6.657, 25.22], [8.737, 4.907, 24.848], [3.329, 5.096, 19.737], [0.428, 7.758, 19.436], [4.784, 6.66, 25.235], [3.143, 11.244, 16.907], [2.341, 6.66, 25.28], [4.868, 4.719, 21.077], [8.665, 6.542, 21.046], [8.398, 3.926, 18.369], [4.786, 10.162, 25.229], [6.147, 6.657, 23.756], [0.618, 6.666, 21.718], [1.917, 6.702, 19.523], [8.73, 3.311, 20.979], [7.276, 9.974, 17.96], [8.867, 6.535, 15.668], [8.288, 8.025, 14.86], [3.191, 1.598, 19.537], [5.24, 7.505, 16.642], [5.935, 10.199, 21.614], [3.004, 7.153, 20.967], [8.005, 3.998, 15.836], [10.079, 5.271, 12.53], [6.736, 4.972, 20.161], [4.284, 6.234, 15.983], [4.722, 0.106, 13.093], [8.885, 5.21, 17.165], [2.488, 3.266, 17.862], [8.164, 8.845, 20.306], [0.207, 0.215, 13.265], [9.081, 9.314, 15.61], [9.432, 1.676, 16.994], [7.693, 1.1, 13.329], [3.45, 3.202, 21.492], [8.463, 6.574, 18.291], [2.019, 8.428, 16.063], [6.578, 7.913, 15.519], [7.922, 2.202, 16.24], [6.945, 10.121, 19.624], [2.647, 9.38, 17.314], [2.302, 6.212, 17.861]]}, "run_times": ["melt and quench of 2 cells with the learned potential PET-MAD, 64 runs (174 atoms): 2,269 to 6,109 s each on 4 vCPUs (AMD EPYC, Intel Xeon).", "r²SCAN relaxation, 127 runs (174 atoms): 127 to 1,361 s each on 16 vCPUs (AMD EPYC, Intel Xeon).", "HSE06 single point, 4 runs (174 atoms): 421 to 807 s each on 16 vCPUs (AMD EPYC, Intel Xeon)."]}